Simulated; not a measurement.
{"formula": "Co2GaGe2", "space_group": "C2/c", "property": "altermagnetism and spin splitting", "method": {"name": "r²SCAN", "program": "dft", "known_error": "Its classing of a given order agreed with a second analysis for all 137 antiferromagnets in our tests, so it is as sure as the calculated order and structure."}, "notes": ["The remaining notes are on the crystal's structure and ground state.", "r²SCAN puts the magnetic metals Cr, Fe and Co too low in energy beside many of their compounds, so one that has been made can seem unstable, most of all where that element is among its competing phases.", "r²SCAN can give a metal moments that are too large, or that the real one lacks, and can choose the wrong order."], "caution": "The crystal's structure or ground state is in some doubt; see the notes after the results.", "values": {"is_altermagnet": false, "largest_spin_moment_within_a_sphere_μB": 0.93}, "structure": {"cell": {"a": 8.827, "b": 7.56, "c": 4.712, "beta": 115.04}, "sites": [["Co", "4e", 0, 0.0688, 0.25], ["Co", "4e", 0, 0.7071, 0.25], ["Ga", "4e", 0, 0.3867, 0.25], ["Ge", "8f", 0.2186, 0.1074, 0.1083]], "relaxed_in": "r²SCAN", "starting_structure": "a calculated one from the Alexandria database"}, "ground_state": {"method": "r²SCAN", "program": "dft", "energy_above_hull_meV_per_atom": 130, "magnetic_order": "antiferromagnetic"}, "notes_on_the_results": {"notes": ["In the calculated order, spins are parallel out to 4.71 Å, and opposed in all of the Co1–Co1 pairs at 4.87 Å and in all at 5.81 Å. That leaves out the Co atoms with smaller moments. An element's sites are numbered as they come in the structure. The real crystal's pattern can be another.", "It isn't an altermagnet, since a translation takes one spin's atoms to the other's, which makes the two spins' bands the same at every k-point. None of the orders that were searched is one.", "The remaining notes are on the crystal's structure and ground state.", "Another structure of this formula, one from Alexandria in space group P-3m1, lies 80 meV per atom below the crystal."]}}